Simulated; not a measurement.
{"formula": "TiRh2Pd", "space_group": "P4/mmm", "property": "relaxed structure and formation energy", "method": {"name": "r²SCAN", "program": "dft", "known_error": "On alloys and other crystals with few anions or none in our tests, it missed measured formation enthalpies by 0.05 eV per atom and volumes by 1.5% on average. Its competing phases and elements may have used any of our builds. Put on one zero, their energies agreed within 0.13 meV per atom in nine of ten, but about one magnetic run in fifty ended in another state."}, "notes": ["A learned potential took the relaxation's first steps, and DFT finished it. No distortion of lower symmetry was looked for, except any that an order of spins or orbitals brings, so the crystal may be unstable against one.", "The hull is built from a list of measured and predicted phases of these elements, in the same method. Most of those were relaxed by a learned potential and then loosely by DFT, which in a few left the potential's cell as it was.", "In our tests the cohesive energies of 22 transition metals missed by 0.4 eV per atom on average, and a compound carries its elements' errors in proportion.", "The states at the Fermi level are averaged over about 0.1 eV.", "The formation energy is relative to ω-Ti (lower in r²SCAN than its usual form), fcc Rh and fcc Pd (ferromagnetic in r²SCAN, unlike the real metal; the moments lower that metal by about 10 meV per Pd atom).", "Our list of phases has no other structure of this formula, so none was compared."], "values": {"formation_energy_eV_per_atom": -0.628, "energy_above_hull_meV_per_atom": 39, "cohesive_energy_eV_per_atom": 5.54, "band_gap_eV": 0.0, "states_at_fermi_level_per_eV_per_atom": 0.73, "unenhanced_sommerfeld_coefficient_mJ_per_K2_per_mol_of_atoms": 1.73, "density_g_per_cm3": 10.55, "volume_Å3_per_atom": 14.17, "magnetic_order": "none", "dimensions_of_bonding": 3, "is_polar": false, "nearest_neighbours_Å": {"Rh–Pd": 2.7, "Ti–Rh": 2.7}, "neighbours": {"Ti": "8 Rh at 2.70 Å and 4 Pd at 2.74 Å [cuboctahedron]", "Rh": "4 Ti at 2.70 Å, 4 Pd at 2.70 Å and 4 Rh at 2.74 Å [cuboctahedron]", "Pd": "8 Rh at 2.70 Å and 4 Ti at 2.74 Å [cuboctahedron]"}, "shortest_distances_of_other_pairs_Å": {"Ti–Ti": 3.76, "Pd–Pd": 3.76}, "lowest_mixture_of_other_formulas": [{"formula": "TiRh3", "space_group": "Pm-3m", "share_of_atoms": 0.667, "formation_energy_eV_per_atom": -0.671, "structure_is_from": "the Materials Project"}, {"formula": "TiPd3", "space_group": "P6_3/mmc", "share_of_atoms": 0.333, "formation_energy_eV_per_atom": -0.658, "structure_is_from": "the Materials Project"}], "energy_above_that_mixture_meV_per_atom": 39}, "structure": {"cell": {"a": 3.881, "c": 3.764}, "sites": [["Ti", "1a", 0, 0, 0], ["Rh", "2e", 0, 0.5, 0.5], ["Pd", "1c", 0.5, 0.5, 0]], "relaxed_in": "r²SCAN", "before_relaxation": {"source": "a calculated one from the Alexandria database", "space_group": "P4/mmm", "cell": {"a": 3.903, "c": 3.817}, "sites": [["Ti", "1a", 0, 0, 0], ["Rh", "2e", 0, 0.5, 0.5], ["Pd", "1c", 0.5, 0.5, 0]]}}, "notes_on_the_results": {"notes": ["No lower state came from starting with parallel or opposed spins."]}, "run_times": {"relaxation_and_ground_state": ["The learned potential PET-MAD, first guess at the structure, which DFT may not use (4 atoms): 13 s on 4 vCPUs (AMD EPYC).", "r²SCAN single point, 11 runs: from 5 s (4 atoms, 588 k-points, light settings) to 16 s (8 atoms, 300 k-points, spin-polarised, light settings) on 4 vCPUs (AMD EPYC), summing to 1.8 min.", "r²SCAN relaxation (4 atoms, 640 k-points, 4 steps): 7 s on 4 vCPUs (AMD EPYC).", "r²SCAN relaxation (4 atoms, 3,456 k-points, 5 steps): 14 s on 16 vCPUs (AMD EPYC).", "r²SCAN single point with band energies (4 atoms, 700 k-points, bands at 333 k-points): 10 s on 4 vCPUs (AMD EPYC).", "Together these used 13 vCPU-minutes."]}}